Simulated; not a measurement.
{"formula": "YCuO2", "space_group": "R-3m", "property": "point defect", "of": {"defect": "Cu vacancy"}, "method": {"name": "HSE06 supercell at one k-point, with the atoms held where r²SCAN left them after a search in PBEsol, and corrected for its size", "program": "VASP 6.6.1, with our DFT code for the band gap and the permittivities, and pydefect 0.10.1 for the correction", "known_error": "This sort of defect wasn't checked systematically, but donors' levels deeper than 0.1 eV were 0.3 eV from measured ones on average, and anion vacancies' 0.5 eV."}, "notes": ["Charges from +1 to −1 were calculated, in a supercell of 64 atoms whose images lie 9.9 Å apart. There, at one mean-value k-point, away from Γ, VASP relaxed eight defect structures with PBEsol, and then, with r²SCAN, the best at each charge that the defect held. A relaxation stops, often at its first step in the second functional, once it is predicted to gain under 4 meV more in the first or 8 meV in the second, and that gain is counted. One that runs out of steps may have up to 50 meV left. The size correction (after Kumagai and Oba) uses a static permittivity of 7.7 to 11.7 by axis.", "The remaining notes are on the crystal's structure and ground state.", "r²SCAN binds monovalent Cu in oxides too weakly against divalent Cu and the metal, by about 0.1 eV for each Cu atom in our test against measurement. So it makes Cu₂O unstable against CuO and Cu, though the real one is stable.", "r²SCAN puts Cu's and Ag's filled d levels too high, so such a compound's gap is typically 0.8 to 1.5 eV too narrow, and can close."], "caution": "Some of these results are doubtful; see the notes after them.", "values": {"host_band_gap_eV": 3.92, "stable_charges": [0, -1], "further_charges_may_be_stable": true, "transition_levels": [{"charges": "0/-1", "above_valence_band_eV": null, "below_conduction_band_eV": null}]}, "structure": {"cell": {"a": 3.533, "c": 17}, "sites": [["Y", "3a", 0, 0, 0], ["Cu", "3b", 0, 0, 0.5], ["O", "6c", 0, 0, 0.3936]], "relaxed_in": "r²SCAN", "starting_structure": "a calculated one from the Materials Project"}, "ground_state": {"method": "r²SCAN", "program": "our DFT code", "energy_above_hull_meV_per_atom": 21, "magnetic_order": "none"}, "notes_on_the_results": {"notes": ["VASP then ran HSE06 on two of the defect's structures and on the perfect cell, with the atoms held. Those are the states that were stable in r²SCAN or might become so, and the hybrid hasn't tested any other charge. The valence-band top is the perfect cell's highest level, moved by r²SCAN's step from its k-point to the true top, and the gap of 3.9 eV is HSE06's by our DFT code.", "As the Fermi level rises through the gap, the defect's charge goes from 0 to −1. (0/−1) isn't settled: at a charge of 0, no state was found that holds its hole, but with a calculated band mass of 4 free-electron masses that would be bound too tightly for a hydrogen-like model. It isn't known whether the defect can turn positive.", "Counting from the valence-band top, the study from r²SCAN's energies, in the same gap, has (0/−1) not settled.", "At a charge of −1, its 2 nearest O (at first 1.81 Å away) move about 0.05 Å outwards.", "In HSE06 some of the charge is in a band at a charge of 0, so that state is left out.", "These further numbers aren't settled. A state at a charge of 0 isn't counted, since some of the charge is in a band. If it is counted, then by HSE06's own states, at 0 and −1, (0/−1) lies 0.27 eV above the valence-band top. The energy of so spread a hole depends on the cell. At its one k-point, the perfect crystal's highest filled level lies 0.06 eV below the valence-band top, and the hole gains up to 0.13 eV by exchange with itself.", "HSE06 often makes so wide a gap too narrow, by a few tenths of an eV or, in the widest, by over 2 eV, so levels may lie further from one edge or both than is given, and one just inside the true gap may be missed.", "Another form of this crystal is 1 meV per atom lower, so this one may be unstable to a distortion that this supercell can't hold."]}, "run_times": {"this_property": ["Our DFT code, r²SCAN single point (4 atoms, 196 k-points): 4 s on 4 vCPUs (AMD EPYC).", "Our DFT code, HSE06 single point with band energies, 2 runs (4 atoms, 196 k-points): 15 s (bands at 1 k-point) and 17 s (bands at 3 k-points) on 16 vCPUs (AMD EPYC).", "Our DFT code, r²SCAN single point with band energies (4 atoms, 320 k-points, bands at 4 k-points): 4 s on 4 vCPUs (AMD EPYC).", "Our DFT code, r²SCAN DFPT Γ-point phonons, permittivity and Born charges with their ground state (4 atoms, 256 k-points, further k-points of its own for the field's response): 19 s on 4 vCPUs (AMD EPYC).", "pydefect, finite-size charge corrections, 10 runs: 3 s each on 4 vCPUs (AMD EPYC), summing to 30 s.", "Its runs, timed or not, include those on the perfect crystal, and the semilocal search for the defect's structures."]}}